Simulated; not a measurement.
{"formula": "Sr5Ga2F16", "space_group": "Ccce", "property": "electric field gradients and quadrupole couplings", "method": {"name": "r²SCAN", "program": "dft", "known_error": "In our tests on 74 crystals, 83 quadrupole couplings of various elements lay typically 10% from the measured ones, and within 25% four times in five, though small ones can be far off."}, "notes": ["The gradients are for atoms at rest. Vzz is the tensor's principal value of largest size. A coupling is the size of eQVzz/h, for the isotope's tabulated quadrupole moment Q (Stone, IAEA, INDC(NDS)-0833, 2021). A site's number counts its element's sites in the structure's order.", "The remaining notes are on the crystal's structure and ground state.", "The gap of a halide in r²SCAN is typically 25 to 35% too narrow, by our tests."], "caution": "Some of these results are doubtful; see the notes after them.", "structure": {"origin_choice": 2, "cell": {"a": 7.525, "b": 12.625, "c": 14.233}, "sites": [["Sr", "4a", 0, 0.25, 0.25], ["Sr", "8g", 0, 0.25, 0.5335], ["Sr", "8h", 0.25, 0, 0.118], ["Ga", "8h", 0.25, 0, 0.3678], ["F", "16i", 0.0428, 0.0871, 0.8694], ["F", "16i", 0.1405, 0.0816, 0.4625], ["F", "16i", 0.167, 0.0872, 0.2715], ["F", "16i", 0.1894, 0.198, 0.1011]], "relaxed_in": "r²SCAN", "starting_structure": "a guess, made by putting other elements into another crystal's structure, and relaxing or resizing it with learned potentials"}, "values": {"sites": {"Sr1": {"Vzz_1e21_V_per_m2": -7.8, "asymmetry": 0.23, "isotope": "87Sr", "quadrupole_coupling_size_MHz": 57.5, "highest_NQR_line_MHz": 9.55}, "Sr2": {"Vzz_1e21_V_per_m2": 2.02, "asymmetry": 0.81, "isotope": "87Sr", "quadrupole_coupling_size_MHz": 14.9, "highest_NQR_line_MHz": 2.34}, "Sr3": {"Vzz_1e21_V_per_m2": 5.49, "asymmetry": 0.93, "isotope": "87Sr", "quadrupole_coupling_size_MHz": 40.5, "highest_NQR_line_MHz": 6.24}, "Ga": {"Vzz_1e21_V_per_m2": -1.61, "asymmetry": 0.98, "isotope": "69Ga", "quadrupole_coupling_size_MHz": 6.65, "highest_NQR_line_MHz": 3.82}, "F1": {"Vzz_1e21_V_per_m2": 8.04, "asymmetry": 0.43}, "F2": {"Vzz_1e21_V_per_m2": 8.25, "asymmetry": 0.22}, "F3": {"Vzz_1e21_V_per_m2": 8.26, "asymmetry": 0.42}, "F4": {"Vzz_1e21_V_per_m2": 0.92, "asymmetry": 0.42}}}, "ground_state": {"method": "r²SCAN", "program": "dft", "energy_above_hull_meV_per_atom": 4, "magnetic_order": "none"}, "notes_on_the_results": {"notes": ["By Löwdin's projections, Ga's p orbital along the axis of Vzz holds 0.38 electrons, and the two across it 0.37 each on average. These counts move charge from anions to cations, so they compare only between sites with like neighbours, and to about 0.03 electron. In our tests an imbalance of under 0.2 electron followed the gradient poorly.", "Where the asymmetry is near 1, Vzz's sign and axis say little."]}, "run_times": {"this_property": ["r²SCAN single point with electric field gradients (46 atoms, 75 k-points): 20 s on 16 vCPUs (AMD EPYC).", "r²SCAN single point (46 atoms, 75 k-points): 29 s on 16 vCPUs (AMD EPYC).", "Together these used 13 vCPU-minutes."]}}